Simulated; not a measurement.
{"material": "HfO2 with Al on 6.25% of the cation sites and H on 3.12% of the anion sites, stress-free", "series": ["HfO2 with 2 Al on cation sites and 2 X on anion sites, in a cell of 32 formula units, stress-free: the element X changes", "Fluorite oxides with 2 Al on cation sites and 2 H on anion sites, in a cell of 32 formula units, stress-free: the host changes", "HfO2 with n Al on cation sites and n H on anion sites, in a cell of 32 formula units, stress-free: the number n changes", "HfO2 with 2 X on cation sites and 2 H on anion sites, in a cell of 32 formula units, stress-free: the element X changes"], "method": "Plane-wave PAW DFT in our DFT code, with static nuclei, in a neutral periodic cell of 32 formula units, Hf30Al2O62H2. Structures were searched with the learned potential PET-MAD, which also proposed the steps, and relaxed on r²SCAN+rVV10's forces at the k-point (¼, ¼, ¼). Values in r²SCAN, PBEsol and LDA are each relaxed again in that functional, on its own lattice, and HSE06's are single points on the r²SCAN+rVV10 structures. Energies, gaps and charges are taken on four k-points that include Γ, after a search for lower electronic states, which also tries spin in the main method, and in the others if the gap is narrow. A gap is between the last filled and the first empty level there, a defect's included. The smooth cutoff is centred at 570 eV, or 510 eV in HSE06. The cell's edges are free and its angles held, but for the monoclinic phase's own. The polar phase's long axis is a, its polar and spacer layers alternate along b, and its polar axis is c. Space groups are those of the pure oxides. Each phase was tested for a plateau by relaxing its atoms further, towards 0.001 eV/Å, and then its cell if they moved, and any fall of over 0.5 meV per formula unit was kept. The cations are in one fixed quasi-random arrangement. Coordinations are Hoppe's effective ones, with their weighted bond lengths. PET-MAD tried each compensating vacancy or guest anion on each site in turn, separately in each stress-free phase. The search for the tetragonal phase leans against forms in which Hf and Zr lose their eighth bond, and of two searches for a sevenfold phase, one that keeps it whole is preferred to one that half collapses. Two cells' levels are lined up by the mean electrostatic potential at their O atoms. There is no vibrational, surface or interface energy.", "known_errors": ["The checks against measurements give mean differences, for r²SCAN+rVV10 unless another method is named. Our marks were set beforehand. A value's is in brackets, and changes between compositions or stresses have to be within 50% of their size, with 80% going the right way.", "The polar phase's lattice constants, against measured ones of HfO2 with Ce, Y or Zr and of ZrO2: 0.6% off on 16 values (mark 1%). This met our marks.", "The HSE06 gap, against a film of Hf0.5Zr0.5O2: 6% too high on 1 value (mark 10%). This met our marks.", "The tetragonal phase's energy over the monoclinic's at 0 K, against the heats of that change in hot HfO2 and ZrO2: 28% too high on 2 values (mark 30%); the change is 98% off. This missed our marks.", "Whether the dopants with which one lab found a high remanent polarisation (Y, La, Sr, Ba, Nd, Sm and Er) favour polar over monoclinic HfO2, at 6.25%, more than those with a low one (Al, Ga, In, Mg, Co and Ni): 42 of 42 pairs go the right way. This met our marks. The order within either group wasn't tested.", "Which way HfO2's phases move with more Y, Sr, Ba, Mg or Ce, against experiment: 5 of 6 go the right way. This met our marks. The wrong one is Mg's.", "Other dopants weren't checked, nor the effects of vacancies or strain.", "VASP's r²SCAN+rVV10 differs by 6% on 23 energies (of 36 meV per formula unit on average).", "In undoped crystals, on 33 energies (of 47 meV per formula unit on average), the differences from the RPA are 6% for r²SCAN+rVV10, 33% for r²SCAN, 13% for PBEsol, 35% for LDA and 50% for HSE06.", "A doped cell's stress-free phases are searched twice, the second time harder. So a lower form may remain.", "Another quasi-random arrangement of the dopants changed 84 energies between phases by 24% on average, and 28 meV per formula unit at most."], "energy_over_the_polar_phase_meV_per_formula_unit": {"monoclinic (P2₁/c)": {"r²SCAN+rVV10": -31.5, "r²SCAN": -49.0, "PBEsol": -48.6, "LDA": -38.4, "HSE06": -60.3, "methods_agree_on_the_sign": "yes"}, "antipolar orthorhombic (Pbca)": {"r²SCAN+rVV10": -0.9, "r²SCAN": 5.1, "PBEsol": -0.2, "LDA": -3.7, "HSE06": 8.4, "methods_agree_on_the_sign": "no"}, "tetragonal (P4₂/nmc)": {"r²SCAN+rVV10": 45.5, "r²SCAN": 42.7, "PBEsol": 42.6, "LDA": 37.4, "HSE06": 39.1, "methods_agree_on_the_sign": "yes"}, "non-polar orthorhombic (Pbcn)": {"r²SCAN+rVV10": 60.0, "r²SCAN": 17.9, "PBEsol": 58.8, "LDA": 113.4, "HSE06": -6.5, "methods_agree_on_the_sign": "no"}}, "lowest_of_these": {"r²SCAN+rVV10": "monoclinic", "r²SCAN": "monoclinic", "PBEsol": "monoclinic", "LDA": "monoclinic", "HSE06": "monoclinic"}, "r²SCAN+rVV10_over_the_polar_phase_in_two_other_quasi_random_arrangements_searched_once_meV_per_formula_unit": [{"monoclinic": -34.0, "antipolar": -14.9, "tetragonal": 41.3, "Pbcn": 54.2}, {"monoclinic": -34.9, "antipolar": -4.7, "tetragonal": 32.9, "Pbcn": 54.3}], "changes": {"from": "HfO2, stress-free", "the monoclinic (P2₁/c) phase's energy over the polar phase's, in meV per formula unit": {"r²SCAN+rVV10": 12.7, "r²SCAN": 12.7, "PBEsol": 12.2, "LDA": 11.2, "HSE06": 9.0, "methods_agree_on_the_sign": "yes"}, "the antipolar orthorhombic (Pbca) phase's energy over the polar phase's, in meV per formula unit": {"r²SCAN+rVV10": 18.9, "r²SCAN": 21.1, "PBEsol": 16.5, "LDA": 14.9, "HSE06": 21.8, "methods_agree_on_the_sign": "yes"}, "the tetragonal (P4₂/nmc) phase's energy over the polar phase's, in meV per formula unit": {"r²SCAN+rVV10": -35.8, "r²SCAN": -40.0, "PBEsol": -32.7, "LDA": -30.9, "HSE06": -38.1, "methods_agree_on_the_sign": "yes"}, "the non-polar orthorhombic (Pbcn) phase's energy over the polar phase's, in meV per formula unit": {"r²SCAN+rVV10": -5.9, "r²SCAN": -2.5, "PBEsol": -3.8, "LDA": -9.6, "HSE06": -2.4, "methods_agree_on_the_sign": "yes"}, "the polar phase's gap, in eV": {"r²SCAN+rVV10": -0.29, "r²SCAN": -0.29, "PBEsol": -0.25, "LDA": -0.24, "HSE06": -0.31, "methods_agree_on_the_sign": "yes"}, "the polar phase's last filled and first empty levels, in eV": {"HSE06": [0.03, -0.28]}}, "phases": {"polar orthorhombic (Pca2₁)": {"search": "PET-MAD relaxed 171 starts, of which 171 kept this phase, and r²SCAN+rVV10 refined 18.", "r²SCAN+rVV10": {"a_b_c_A": [5.231, 4.99, 5.006], "volume_per_cation_site_A3": 32.67, "by_element": {"Al": {"coordination": 5.8, "bond_A": 1.941, "bader_charge_e": 2.6}, "Hf": {"coordination": 6.7, "bond_A": 2.12, "bader_charge_e": 2.72}, "O": {"coordination": 3.3, "bond_A": 2.108, "bader_charge_e": -1.38}, "H": {"coordination": 2.9, "bond_A": 2.03, "bader_charge_e": -0.61}}, "mean_anion_shifts_from_fluorite_A": {"tetragonal_along_a": 0.375, "polar_along_c": 0.259, "antipolar_along_c": 0.29}, "rms_shift_from_the_pure_phase_A": 0.13}, "r²SCAN": {"a_b_c_A": [5.249, 5.002, 5.022]}, "PBEsol": {"a_b_c_A": [5.228, 4.991, 5.005]}, "LDA": {"a_b_c_A": [5.179, 4.95, 4.96]}, "gap_eV": {"r²SCAN+rVV10": 4.69, "r²SCAN": 4.69, "PBEsol": 4.13, "LDA": 4.13, "HSE06": 5.83}, "lowest_sites_found": [{"what": "H", "bonded_sites": ["Al", "Hf", "Hf", "Hf"], "nearest_dopant_A": 2.2}, {"what": "H", "bonded_sites": ["Al", "Hf", "Hf", "Hf"], "nearest_dopant_A": 2.2}]}, "monoclinic (P2₁/c)": {"search": "PET-MAD relaxed 171 starts, of which 171 kept this phase, and r²SCAN+rVV10 refined 18.", "r²SCAN+rVV10": {"a_b_c_A": [5.256, 5.097, 5.139], "angles_deg": [90.0, 90.0, 99.6], "volume_per_cation_site_A3": 33.93, "by_element": {"Al": {"coordination": 5.3, "bond_A": 1.935, "bader_charge_e": 2.59}, "Hf": {"coordination": 6.7, "bond_A": 2.118, "bader_charge_e": 2.71}, "O": {"coordination": 3.4, "bond_A": 2.109, "bader_charge_e": -1.38}, "H": {"coordination": 2.3, "bond_A": 2.045, "bader_charge_e": -0.61}}}, "r²SCAN": {"a_b_c_A": [5.281, 5.117, 5.141], "angles_deg": [90.0, 90.0, 99.8]}, "PBEsol": {"a_b_c_A": [5.257, 5.098, 5.14], "angles_deg": [90.0, 90.0, 99.9]}, "LDA": {"a_b_c_A": [5.203, 5.051, 5.104], "angles_deg": [90.0, 90.0, 99.8]}, "gap_eV": {"r²SCAN+rVV10": 4.44, "r²SCAN": 4.47, "PBEsol": 3.82, "LDA": 3.72, "HSE06": 5.44}, "last_filled_and_first_empty_levels'_shifts_from_the_polar_phase_eV": {"HSE06": [0.3, -0.09]}, "lowest_sites_found": [{"what": "H", "bonded_sites": ["Al", "Hf", "Hf"], "nearest_dopant_A": 2.1}, {"what": "H", "bonded_sites": ["Al", "Hf", "Hf"], "nearest_dopant_A": 2.0}]}, "antipolar orthorhombic (Pbca)": {"search": "PET-MAD relaxed 171 starts, of which 171 kept this phase, and r²SCAN+rVV10 refined 18.", "r²SCAN+rVV10": {"a_b_c_A": [5.187, 4.973, 5.012], "volume_per_cation_site_A3": 32.32, "by_element": {"Al": {"coordination": 5.8, "bond_A": 1.968, "bader_charge_e": 2.6}, "Hf": {"coordination": 6.8, "bond_A": 2.126, "bader_charge_e": 2.72}, "H": {"coordination": 3.0, "bond_A": 2.082, "bader_charge_e": -0.63}, "O": {"coordination": 3.4, "bond_A": 2.114, "bader_charge_e": -1.38}}}, "r²SCAN": {"a_b_c_A": [5.197, 4.988, 5.027]}, "PBEsol": {"a_b_c_A": [5.186, 4.973, 5.011]}, "LDA": {"a_b_c_A": [5.145, 4.93, 4.966]}, "gap_eV": {"r²SCAN+rVV10": 4.71, "r²SCAN": 4.71, "PBEsol": 4.13, "LDA": 4.11, "HSE06": 5.85}, "last_filled_and_first_empty_levels'_shifts_from_the_polar_phase_eV": {"HSE06": [-0.02, 0.0]}, "lowest_sites_found": [{"what": "H", "bonded_sites": ["Al", "Hf", "Hf", "Hf"], "nearest_dopant_A": 2.2}, {"what": "H", "bonded_sites": ["Al", "Hf", "Hf", "Hf"], "nearest_dopant_A": 2.2}]}, "tetragonal (P4₂/nmc)": {"search": "PET-MAD relaxed 171 starts, of which 171 kept this phase, and r²SCAN+rVV10 refined 18.", "r²SCAN+rVV10": {"a_b_c_A": [5.178, 5.034, 5.024], "volume_per_cation_site_A3": 32.73, "by_element": {"Al": {"coordination": 4.0, "bond_A": 1.818, "bader_charge_e": 2.59}, "Hf": {"coordination": 6.5, "bond_A": 2.121, "bader_charge_e": 2.73}, "O": {"coordination": 3.1, "bond_A": 2.097, "bader_charge_e": -1.38}, "H": {"coordination": 2.6, "bond_A": 2.073, "bader_charge_e": -0.62}}, "rms_shift_from_the_pure_phase_A": 0.22, "share_of_Hf_and_Zr_with_eight_bonds_of_those_that_vacancies_allow": 0.77}, "r²SCAN": {"a_b_c_A": [5.21, 5.057, 5.042]}, "PBEsol": {"a_b_c_A": [5.17, 5.035, 5.023]}, "LDA": {"a_b_c_A": [5.092, 5.005, 4.982]}, "gap_eV": {"r²SCAN+rVV10": 5.05, "r²SCAN": 5.05, "PBEsol": 4.44, "LDA": 4.23, "HSE06": 6.15}, "last_filled_and_first_empty_levels'_shifts_from_the_polar_phase_eV": {"HSE06": [-0.01, 0.31]}, "lowest_sites_found": [{"what": "H", "bonded_sites": ["Al", "Hf", "Hf", "Hf"], "nearest_dopant_A": 2.4}, {"what": "H", "bonded_sites": ["Al", "Hf", "Hf", "Hf"], "nearest_dopant_A": 2.4}]}, "non-polar orthorhombic (Pbcn)": {"search": "PET-MAD relaxed 171 starts, of which 171 kept this phase, and r²SCAN+rVV10 refined 18.", "r²SCAN+rVV10": {"a_b_c_A": [5.678, 4.893, 5.168], "volume_per_cation_site_A3": 35.89, "by_element": {"Al": {"coordination": 4.9, "bond_A": 1.888, "bader_charge_e": 2.58}, "Hf": {"coordination": 5.8, "bond_A": 2.077, "bader_charge_e": 2.73}, "O": {"coordination": 2.9, "bond_A": 2.062, "bader_charge_e": -1.38}, "H": {"coordination": 2.5, "bond_A": 2.166, "bader_charge_e": -0.66}}}, "r²SCAN": {"a_b_c_A": [5.709, 4.895, 5.187]}, "PBEsol": {"a_b_c_A": [5.681, 4.897, 5.165]}, "LDA": {"a_b_c_A": [5.602, 4.877, 5.111]}, "gap_eV": {"r²SCAN+rVV10": 5.2, "r²SCAN": 5.16, "PBEsol": 4.53, "LDA": 4.54, "HSE06": 6.22}, "last_filled_and_first_empty_levels'_shifts_from_the_polar_phase_eV": {"HSE06": [-0.15, 0.24]}, "lowest_sites_found": [{"what": "H", "bonded_sites": ["Al", "Hf", "Hf"], "nearest_dopant_A": 2.0}, {"what": "H", "bonded_sites": ["Al", "Hf", "Hf"], "nearest_dopant_A": 2.0}]}}, "r²SCAN+rVV10_structure_of_the_polar_phase": {"cell_A": [[10.462, 0.0, 0.0], [0.0, 9.979, 0.0], [0.0, 0.0, 10.012]], "fractional_positions": {"Al": "0.0329 0.9942 0.0107; 0.2173 0.4956 0.2666", "Hf": "0.0172 0.0089 0.4994; 0.9848 0.2326 0.2395; 0.9829 0.2421 0.7521; 0.0236 0.5054 0.0050; 0.0136 0.5047 0.4988; 0.9879 0.7423 0.2541; 0.9839 0.7452 0.7532; 0.2351 0.0061 0.2471; 0.2263 0.0064 0.7564; 0.2673 0.2524 0.0131; 0.2645 0.2401 0.4999; 0.2312 0.5100 0.7463; 0.2666 0.7412 0.0018; 0.2642 0.7343 0.4909; 0.5123 0.0128 0.9996; 0.5140 0.0104 0.4975; 0.4837 0.2489 0.2520; 0.4792 0.2439 0.7489; 0.5228 0.5121 0.9958; 0.5147 0.5084 0.4957; 0.4889 0.7420 0.2493; 0.4800 0.7425 0.7463; 0.7347 0.0099 0.2439; 0.7287 0.0083 0.7472; 0.7637 0.2423 0.9978; 0.7667 0.2410 0.4973; 0.7376 0.5095 0.2481; 0.7350 0.5133 0.7477; 0.7737 0.7506 0.9991; 0.7653 0.7424 0.4991", "O": "0.1353 0.1370 0.1194; 0.1175 0.1424 0.3713; 0.1322 0.1465 0.6264; 0.0796 0.1152 0.8742; 0.0703 0.4030 0.1831; 0.1843 0.4092 0.4299; 0.0649 0.4100 0.6789; 0.1781 0.3998 0.9179; 0.1636 0.6189 0.1277; 0.1157 0.6363 0.3712; 0.1315 0.6451 0.6229; 0.1166 0.6450 0.8780; 0.0702 0.9028 0.1717; 0.1815 0.9052 0.4239; 0.0667 0.9071 0.6729; 0.1834 0.9073 0.9361; 0.3851 0.1119 0.1294; 0.3662 0.1031 0.3753; 0.3815 0.1029 0.6273; 0.3553 0.1132 0.8794; 0.3160 0.3590 0.1842; 0.4357 0.3351 0.4356; 0.3149 0.3414 0.6790; 0.4361 0.3420 0.9343; 0.3605 0.5980 0.3513; 0.3803 0.6038 0.6180; 0.3672 0.6018 0.8783; 0.3213 0.8364 0.1797; 0.4345 0.8340 0.4320; 0.3124 0.8377 0.6805; 0.4345 0.8428 0.9272; 0.6328 0.1498 0.1240; 0.6172 0.1460 0.3723; 0.6305 0.1463 0.6227; 0.6123 0.1472 0.8735; 0.5650 0.4188 0.1807; 0.6833 0.4097 0.4283; 0.5646 0.4140 0.6817; 0.6857 0.4154 0.9308; 0.6396 0.6477 0.1230; 0.6179 0.6442 0.3734; 0.6305 0.6464 0.6218; 0.6188 0.6518 0.8723; 0.5655 0.9140 0.1794; 0.6830 0.9119 0.4288; 0.5654 0.9117 0.6803; 0.6862 0.9203 0.9336; 0.8893 0.0973 0.1007; 0.8680 0.1018 0.3688; 0.8814 0.1015 0.6288; 0.8160 0.3360 0.1795; 0.9340 0.3347 0.4275; 0.8144 0.3409 0.6785; 0.9320 0.3379 0.9318; 0.8938 0.6080 0.1262; 0.8656 0.6037 0.3762; 0.8827 0.6064 0.6258; 0.8684 0.6097 0.8775; 0.8167 0.8374 0.1853; 0.9343 0.8384 0.4310; 0.8132 0.8386 0.6823; 0.9354 0.8589 0.9289", "H": "0.4092 0.6300 0.1088; 0.8412 0.1314 0.8572"}}, "notes_on_the_results": {"doubts": ["Of the Hf and Zr that could have eight bonds in the tetragonal cell, fewer keep them in r²SCAN (47%) than in r²SCAN+rVV10 (77%). So that cell has distorted there, and part of the difference between the functionals is one of structure."]}, "run_times": ["one phase's search with PET-MAD, and its r²SCAN+rVV10 relaxations in our DFT code, 20 runs (96 atoms): 857 to 3,658 s each on 8 vCPUs (AMD EPYC, AMD EPYC 9755, Intel Xeon).", "tighter r²SCAN+rVV10 relaxations of the phases in our DFT code, 15 runs (96 atoms): 63 to 377 s each on 8 vCPUs (AMD EPYC 9755).", "r²SCAN+rVV10 single points in our DFT code, with a search for lower electronic states and Bader charges (96 atoms): 2,642 s on 8 vCPUs (AMD EPYC 9755).", "the phases, bands and saddle relaxed again in r²SCAN, in our DFT code, with steps from PET-MAD (96 atoms): 2,586 s on 8 vCPUs (AMD EPYC 9755).", "tighter r²SCAN relaxations of the phases in our DFT code (96 atoms): 364 s on 8 vCPUs (AMD EPYC 9755).", "r²SCAN single points in our DFT code, with a search for lower electronic states (96 atoms): 1,027 s on 8 vCPUs (AMD EPYC 9755).", "the phases, bands and saddle relaxed again in PBEsol, in our DFT code, with steps from PET-MAD (96 atoms): 1,654 s on 8 vCPUs (AMD EPYC 9755).", "tighter PBEsol relaxations of the phases in our DFT code (96 atoms): 273 s on 8 vCPUs (AMD EPYC 9755).", "PBEsol single points in our DFT code, with a search for lower electronic states (96 atoms): 269 s on 8 vCPUs (AMD EPYC 9755).", "the phases, bands and saddle relaxed again in LDA, in our DFT code, with steps from PET-MAD (96 atoms): 3,934 s on 8 vCPUs (AMD EPYC 9755).", "tighter LDA relaxations of the phases in our DFT code (96 atoms): 264 s on 8 vCPUs (AMD EPYC 9755).", "LDA single points in our DFT code, with a search for lower electronic states (96 atoms): 289 s on 8 vCPUs (AMD EPYC 9755).", "HSE06 single points in our DFT code, with a search for lower electronic states, 2 runs (96 atoms): 78 to 92 s each on one H100.", "r²SCAN+rVV10 single points in our DFT code, with a search for lower electronic states, 3 runs (96 atoms): 231 to 347 s each on 8 vCPUs (AMD EPYC 9755)."]}